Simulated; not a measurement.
{"formula": "AgBCl4", "space_group": "P-42c", "property": "effective masses", "method": {"name": "r²SCAN+rVV10 without spin–orbit coupling or phonons, as the bare bands' conductivity masses, averaged over each edge's carriers at 300 K", "program": "The DFT code and BoltzTraP2 26.3.1", "known_error": "In our tests against HSE06 with spin–orbit coupling, r²SCAN's mean masses were 8% off for the electrons of 12 semiconductors and 13% off for the holes of nine, which were mostly too light."}, "notes": ["A carrier's mass is the harmonic mean over directions.", "The distance to the next band is the least at one k-point, among the states within 0.1 eV of the edge.", "The remaining notes are on the crystal's structure and ground state.", "r²SCAN+rVV10 puts Cu's and Ag's filled d levels too high, so such a compound's gap is typically 1 to 2 eV too narrow, and can close."], "values": {"electron_mass_mₑ": 0.47, "electron_masses_by_direction_mₑ": {"in the ab plane": 0.5, "along c": 0.43}, "electron_density_of_states_mass_mₑ": 0.46, "effective_density_of_conduction_states_at_300_K_per_cm3": 7.9e+18, "conduction_bottom_at": "Γ", "distance_to_the_next_conduction_band_eV": 1.44, "hole_mass_mₑ": 2.1, "hole_masses_by_direction_mₑ": {"in the ab plane": 3.2, "along c": 1.2}, "hole_density_of_states_mass_mₑ": 2.0, "effective_density_of_valence_states_at_300_K_per_cm3": 7.3e+19, "valence_top_at": "M", "distance_to_the_next_valence_band_eV": 0.12}, "structure": {"cell": {"a": 5.616, "c": 9.768}, "sites": [["Ag", "2e", 0, 0, 0], ["B", "2b", 0.5, 0, 0.25], ["Cl", "8n", 0.205, 0.3173, 0.6434]], "relaxed_in": "r²SCAN+rVV10", "starting_structure": "a calculated one, made by putting other elements into a structure from the Materials Project or the Crystallography Open Database and relaxing it with the learned potential PET-OMat"}, "ground_state": {"method": "r²SCAN+rVV10", "program": "dft", "energy_above_hull_meV_per_atom": 57, "magnetic_order": "none"}, "run_times": {"this_property": ["r²SCAN+rVV10 single point with band energies, 2 runs (12 atoms, 36 k-points): 15 s (bands at 12 k-points) and 31 s (bands at 30 k-points) on 4 vCPUs (Intel Xeon).", "r²SCAN+rVV10 single point with band energies, 4 runs (12 atoms, 36 k-points): from 11 s (bands at 103 k-points) to 25 s (bands at 320 k-points) on 16 vCPUs, summing to 78 s.", "BoltzTraP2, band interpolation and Boltzmann transport (12 atoms, 5 bands, 256 irreducible k-points): 7 s on 4 vCPUs (AMD EPYC).", "Together these used 24 vCPU-minutes."]}}